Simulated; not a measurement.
{"formula": "Ti3SbN", "space_group": "C2/m", "property": "orbital make-up of the electronic states", "method": {"name": "r²SCAN, with Löwdin's projections of the states", "program": "our DFT code", "known_error": "In our tests on 61 crystals, our DFT code and VASP agreed within 0.05 eV on a centre and 1 point on a share nine times in ten, but another choice of orbitals often changes a share by 10 to 60% of itself, and typically moves a centre by 0.1 eV, or by 0.3 for an early metal's d and 0.7 for a metal's p."}, "notes": ["Our DFT code projects the states on free atoms' orbitals, made orthogonal by Löwdin's method, and our own script averages over energy, so counts and shares are approximate.", "A shell's centre is the mean energy of the middle 80% of its filled states, over all its element's atoms, and its marks are the means around their 10% and 90% points. Its count includes its share of the bonds, so a formally empty shell has one too.", "What a shell has below the lowest energy that is counted, as in the 2s bands of N, O and F, is left out, so its count can be short.", "Energies are from the Fermi level, and states are counted down to −12 eV, or −17 for Sb 5s. A shell may have gaps between its marks, so its centre is a mean and needn't be a level. Weight in a distant band can pull a mark far out, and the centre too.", "Densities of states are of both spins, and are converged to about 5%, except beside narrow peaks and in dips. Those at the Fermi level are averaged over about 0.1 eV, so beside a steep edge they take in its tail.", "The rest of the states lies in shells that aren't named, such as most elements' outer s, or in no orbital, as between the atoms. Most metals' empty p shells aren't projected on, so their neighbours' counts and shares take in part of that weight.", "These states are calculated without spin–orbit coupling, which would split Sb 5p."], "structure": {"cell": {"a": 9.872, "b": 4.05, "c": 8.432, "beta": 115.84}, "sites": [["Ti", "4i", 0.1166, 0, 0.1768], ["Ti", "4i", 0.1315, 0, 0.6841], ["Ti", "4i", 0.3533, 0, 0.0539], ["Sb", "4i", 0.393, 0, 0.5894], ["N", "4i", 0.1203, 0, 0.9326]], "relaxed_in": "r²SCAN", "starting_structure": "a calculated one from the Alexandria database"}, "values": {"filled_shells": {"Ti 3d": {"electrons_per_atom": 2.8, "centre_eV": -2.21, "lower_mark_eV": -5.9, "upper_mark_eV": -0.5}, "Sb 5s": {"electrons_per_atom": 1.6, "centre_eV": -10.44, "lower_mark_eV": -12.1, "upper_mark_eV": -5.8}, "Sb 5p": {"electrons_per_atom": 3.7, "centre_eV": -4.03, "lower_mark_eV": -6.7, "upper_mark_eV": -1.7}, "N 2p": {"electrons_per_atom": 4.1, "centre_eV": -5.59, "lower_mark_eV": -6.6, "upper_mark_eV": -4.2}}, "states_at_the_fermi_level_per_eV_per_atom": 0.56, "mean_states_per_eV_per_atom_in_ranges_from_the_fermi_level": {"−1.5 to 0 eV": 0.65, "−0.3 to 0 eV": 0.51, "0 to 0.3 eV": 0.7, "0 to 1.5 eV": 1.02}, "shares_at_the_fermi_level_percent": {"Ti 3d": 87, "Sb 5p": 4, "N 2p": 2, "Sb 5s": 1, "the rest": 7}, "states_at_the_fermi_level_per_eV_per_atom_of_its_element": {"Ti 3d": 0.82, "Sb 5s": 0.018, "Sb 5p": 0.11, "N 2p": 0.05}}, "ground_state": {"method": "r²SCAN", "program": "our DFT code", "energy_above_hull_meV_per_atom": 102, "magnetic_order": "none"}, "notes_on_the_results": {"notes": ["Within 1.5 eV of the Fermi level the density of states, per eV and atom and averaged over about 0.1 eV, is highest (1.20) at −1.30 eV. It stays above half of that from −1.73 to −0.83 eV, which reaches beyond those 1.5 eV. Within 1.5 eV of the Fermi level it is lowest (0.20) at −0.50 eV.", "The remaining notes are on the crystal's structure and ground state.", "Another structure of this formula, one from Alexandria in space group Cmcm, lies 89 meV per atom below the crystal."]}, "run_times": {"this_property": ["Our DFT code, r²SCAN single point with density of states (10 atoms, 10×10×10 k-mesh, 18×18×18 k-mesh for the density of states): 2.3 min on 16 vCPUs (Intel Xeon)."]}}